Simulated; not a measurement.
{"formula": "Ta3SeBr7", "space_group": "P3m1", "property": "band gap", "method": {"name": "HSE06, without phonons or spin–orbit coupling, but for the values that name the coupling", "program": "dft", "known_error": "We have no test on such crystals, and in our tests on other compounds of early transition metals HSE06 was usually wider than the measured gap, mostly an edge of absorption, by 0.4 to 1.0 eV."}, "notes": ["The change that spin–orbit coupling makes to the gap is from HSE06 made self-consistent with it."], "structure": {"cell": {"a": 7.101, "c": 6.464}, "sites": [["Ta", "3d", 0.1345, 0.8655, 0], ["Se", "1a", 0, 0, 0.2935], ["Br", "1b", "1/3", "2/3", 0.7823], ["Br", "3d", 0.5013, 0.4987, 0.2195], ["Br", "3d", 0.8307, 0.1693, 0.7383]], "relaxed_in": "r²SCAN+rVV10", "starting_structure": "a calculated one, made by putting other elements into a structure from the Materials Project or the Crystallography Open Database and relaxing it with the learned potential PET-OMat"}, "values": {"band_gap_eV": 1.52, "gap_type": "direct", "valence_top_at": "M", "conduction_bottom_at": "M", "least_direct_gap_eV": 1.52, "band_gap_with_spin_orbit_eV": 1.53, "least_direct_gap_with_spin_orbit_eV": 1.53}, "ground_state": {"method": "r²SCAN+rVV10", "program": "dft", "energy_above_hull_meV_per_atom": 0, "band_gap_eV": 0.95, "band_gap_with_spin_orbit_eV": 0.96, "magnetic_order": "none"}, "run_times": {"this_property": ["HSE06 single point with band energies, 2 runs (11 atoms): 11 s (18 k-points, bands at 1 k-point) and 36 s (80 k-points, bands at 5 k-points) on 16 vCPUs (AMD EPYC).", "HSE06+SOC single point with band energies (11 atoms, 18 k-points, bands at 1 k-point): 77 s on 16 vCPUs (AMD EPYC).", "Together these used 33 vCPU-minutes."]}}